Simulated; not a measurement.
{"formula": "CuCrHfS4", "space_group": "P2/m", "property": "Bader charges", "method": {"name": "r²SCAN, with Bader's analysis of the density", "program": "our DFT code", "known_error": "In our tests on over 100 crystals, our DFT code's and VASP's mean charges of an element differed by 0.01 e in the median, and by about 0.3 e at most, in perchlorates, where our DFT code's match a calculation with all the electrons."}, "notes": ["Sites are numbered by element in the order of the structure's list, and are given only where an element's atoms differ by 0.05 e or more.", "A Bader charge is not an oxidation state: in a salt it's usually smaller, and in an alloy it also counts how the atoms share the space.", "Our own script averages the atoms' charges, and gives any maximum of the density on a bond between two like atoms of a non-metal or metalloid to those atoms.", "The values leave out spin–orbit coupling.", "The remaining notes are on the crystal's structure and ground state.", "r²SCAN can choose the wrong magnetic order, or give one to a crystal that really has none."], "caution": "The crystal's structure or ground state is in some doubt; see the notes after the results.", "values": {"mean_charges_e": {"Cu": 0.61, "Cr": 1.39, "Hf": 2.22, "S": -1.06}, "charges_of_unlike_sites_e": {"Cu1": 0.67, "Cu2": 0.55, "S1": -1.09, "S2": -1.08, "S3": -1.04, "S4": -1.01}, "mean_basin_volumes_Å3": {"Cu": 13.0, "Cr": 9.7, "Hf": 11.9, "S": 24.2}}, "structure": {"cell": {"a": 6.089, "b": 3.598, "c": 12.14, "beta": 98.19}, "sites": [["Cu", "1a", 0, 0, 0], ["Cu", "1h", 0.5, 0.5, 0.5], ["Cr", "2m", 0.0529, 0, 0.2476], ["Hf", "2n", 0.5484, 0.5, 0.24], ["S", "2m", 0.3383, 0, 0.121], ["S", "2m", 0.2471, 0, 0.6399], ["S", "2n", 0.1287, 0.5, 0.8696], ["S", "2n", 0.2343, 0.5, 0.3591]], "relaxed_in": "r²SCAN", "starting_structure": "a calculated one from the Materials Project"}, "ground_state": {"method": "r²SCAN", "program": "our DFT code", "energy_above_hull_meV_per_atom": 88, "magnetic_order": "antiferromagnetic"}, "notes_on_the_results": {"notes": ["The remaining notes are on the crystal's structure and ground state.", "The crystal's relaxation moved far from the starting structure.", "The crystal lies 88 meV per atom above another structure of this formula, one from the Materials Project in space group Imma.", "Without a U, the gap in r²SCAN of a compound with moments on an open d shell can be several times too narrow."]}, "run_times": {"this_property": ["Our DFT code, r²SCAN single point with Bader charges (28 atoms, 84 k-points, spin-polarised): 65 s on 16 vCPUs (Intel Xeon)."]}}